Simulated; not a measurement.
{"formula": "Gd3Cu3Sb4", "space_group": "I-43d", "property": "band gap", "method": {"name": "HSE06, without phonons or spin–orbit coupling, but for the values that name the coupling", "program": "dft", "known_error": "In our tests on 80 compounds of Cu or Ag, HSE06 missed the measured gap by 0.35 eV on average, and was usually too narrow."}, "notes": ["The least direct gap is taken within one spin.", "HSE06's band edges were sought on its k-mesh, at points where the ground state's bands lie at or near their edges, and where its own levels pointed to a narrower gap. So a place that symmetry doesn't fix is usually taken from those bands, and is only rough.", "That is with the moments along c, and is only an estimate, since a magnet's band edges may be other states in the two methods.", "Coordinates of k are in the reciprocal axes of the conventional cell.", "The remaining notes are on the crystal's structure and ground state.", "r²SCAN can choose the wrong magnetic order, or give one to a crystal that really has none."], "caution": "The crystal's structure or ground state is in some doubt; see the notes after the results.", "structure": {"cell": {"a": 9.616}, "sites": [["Gd", "12a", 0.375, 0, 0.25], ["Cu", "12b", 0.875, 0, 0.25], ["Sb", "16c", 0.0784, 0.0784, 0.0784]], "relaxed_in": "r²SCAN", "starting_structure": "a calculated one from the Materials Project"}, "values": {"band_gap_eV": 0.45, "gap_type": "indirect", "valence_top_at": "near k = (0.22, 0, 0)", "conduction_bottom_at": "Γ", "least_direct_gap_eV": 0.52, "least_direct_gap_at": "Γ", "band_gap_with_spin_orbit_eV": 0.38}, "ground_state": {"method": "r²SCAN", "program": "dft", "energy_above_hull_meV_per_atom": 0, "band_gap_eV": 0.3, "band_gap_with_spin_orbit_eV": 0.22, "magnetic_order": "ferrimagnetic", "kind_of_order_is_decided_in_this_method": false}, "notes_on_the_results": {"notes": ["At their nearest, the two edges' k-points lie 0.15 Å⁻¹ apart.", "Both edges belong to the majority spin.", "The gap with spin–orbit coupling is HSE06's, less the 0.07 eV that the coupling takes from the gap in r²SCAN on this structure.", "The coupling changes the ground state's gap by at most a third, and on average narrows its direct gaps by under a third of the least one, so the bands are taken not to be inverted by it.", "The remaining notes are on the crystal's structure and ground state.", "The magnetic order is undecided, since the lowest states are too close to rank with confidence.", "The ground state's band edges weren't searched for again with spin–orbit coupling, so its gap with that may be too wide."]}, "run_times": {"this_property": ["HSE06 single point with band energies, 2 runs (20 atoms, 3×3×3 k-mesh, spin-polarised): 93 s (bands at 3 k-points) and 4.3 min (bands at 4 k-points) on 32 vCPUs.", "PBEsol+U single point, 2 runs (20 atoms, 2×2×2 k-mesh, spin-polarised): 10 to 17 s each on 4 vCPUs.", "PBEsol+U search for the lowest filling of the orbitals (20 atoms, 2×2×2 k-mesh, spin-polarised, light settings): 47 s on 4 vCPUs (AMD EPYC).", "HSE06 single point with band energies (20 atoms, 3×3×3 k-mesh, bands at 3 k-points, spin-polarised): 2.8 min on 32 vCPUs (AMD EPYC).", "Together these used 4.7 vCPU-hours."]}}